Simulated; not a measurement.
{"formula": "MgNb2Rh3", "space_group": "P4/mmm", "property": "optical response and colour of a metal", "method": {"name": "r²SCAN", "program": "dft", "known_error": "In our tests on 21 metals, its reflectance near 633 nm missed the measured one by 4 percentage points in the median, but by 19 to 28 in copper, TiN and AuAl₂, and in an earlier test by 38 in VN."}, "notes": ["The spectrum is that of independent particles, without local fields or spin–orbit coupling. The free electrons' damping isn't calculated, but taken as 0.1 eV. The transitions between bands are smeared by 0.1 eV, and their lifetimes, which would smooth peaks and dips, are left out.", "A reflectance is a flat surface's at normal incidence, and the colour is that of its mirror reflection in daylight. They and ε are means over polarisations. The film is free-standing and has that mean ε, and the sunlight is AM1.5G. The sphere is far smaller than the wavelength, and a value for a range is a mean over photon energy.", "The lowest plasmon is taken as the first energy at which ε₁ rises through zero with an ε₂ under 2, or under 5 if that zero is sharp. The strongest peak of energy loss can lie far higher. Over 8 eV ε₁ often grazes zero, so the plasmon can be many eV wide, and another zero could have counted. Its energy hasn't been tested against measurement."], "values": {"unscreened_plasma_energy_of_free_electrons_eV": 5.65, "least_unscreened_plasma_energy_over_polarisations_eV": 4.94, "polarisation_of_plasmon_and_onset": "across c", "lowest_plasmon_eV": 12.28, "interband_onset_eV": null, "reflectance_percent": {"450 nm": 53, "550 nm": 61, "633 nm": 63, "650 nm": 62}, "permittivity_at_633_nm": {"ε1": -3.4, "ε2": 32}, "interband_ε2": {"0.5 eV": 88, "0.75 eV": 45, "1 eV": 30, "1.25 eV": 21, "1.5 eV": 24, "2 eV": 30, "3 eV": 18, "5 eV": 13}, "plasmonic_quality_−ε1/ε2_at_633_nm": 0.1, "colour_CIELAB": {"L*": 82, "a*": 0, "b*": 6, "C*": 6}, "sunlight_absorbed_by_an_opaque_piece_percent": 36, "daylight_through_a_10_nm_film_percent": 17, "width_of_hyperbolic_range_eV": 0.0, "absorption_of_a_small_sphere_in_water_um2_per_um3": {"400 to 700 nm": 12, "700 to 1350 nm": 5.0}, "mean_interband_ε2_from_800_to_2500_nm": 36}, "structure": {"cell": {"a": 2.944, "c": 10.69}, "sites": [["Mg", "1a", 0, 0, 0], ["Nb", "2g", 0, 0, 0.3244], ["Rh", "1d", 0.5, 0.5, 0.5], ["Rh", "2h", 0.5, 0.5, 0.1632]], "relaxed_in": "r²SCAN", "starting_structure": "a calculated one from the Alexandria database"}, "ground_state": {"method": "r²SCAN", "program": "dft", "energy_above_hull_meV_per_atom": 43, "magnetic_order": "none"}, "notes_on_the_results": {"notes": ["The free electrons' plasma energy is 5.65 eV (6.0 across c and 4.9 along c). The plasmon is given for light polarised across c, where the crystal conducts best. That polarisation's ε₁ first rises through zero at 1.36 eV, but with an ε₂ of 26 that is too damped to count as a plasmon. The lowest zero that is sharp, or has little loss, is the plasmon at 12.28 eV.", "Up to 8 eV, the mean ε₂ of the transitions between bands has a local peak of 32 at 1.9 eV. For light polarised across c, the ε₂ of the transitions between bands is already over 1 at 0.3 eV, the lowest energy that is looked at, so no onset is given. A clear window, in which it stays under 1 just above the plasmon, is looked for only where the plasmon lies under 5 eV.", "At 633 nm, depending on the polarisation, it reflects 64% across c and 61% along c, a contrast of 3 points.", "The absorption of a small sphere of it in water has no strong, clear peak between 0.5 and 5 eV, but rises to 41 μm² per μm³ by 5 eV. The sphere's plasmon needs ε₁ near −3.5 and a small ε₂.", "From 3.03 eV to 4.43 eV, ε₁ is negative for one polarisation and positive for another, and that is the widest of several such stretches. But to count as hyperbolic it has to be larger in size than ε₂ in both, and no such range is 0.05 eV wide. Within that stretch it comes nearest at 3.36 eV, where ε is −4.3 + 17i across c and 3.2 + 14i along c."]}, "run_times": {"this_property": ["r²SCAN single point with independent-particle optics (6 atoms, 676 k-points, 338-point k-mesh for the optics, 100 bands, k·p interpolation between the k-points): 76 s on 4 vCPUs (AMD EPYC)."]}}